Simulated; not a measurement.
{"material": "amorphous P₅Te₄₉Se₄₆", "nominal_atomic_percent": {"P": 5.0, "Se": 46.0, "Te": 49.0}, "how_its_cells_were_made": "A learned potential (a NEP) cooled 6 melts of about 99 atoms (starting temperature 1200 K) at 0.7 K/ps, under 0.3 GPa, and another, PET-MAD, annealed them. VASP, in r²SCAN+rVV10 without spin, then relaxed each glass's atoms and volume at 0 K. The melts were cooled under a load, which was chosen to bring six trial glasses near their measured densities. So fast a quench leaves more disorder than a real glass has, and the composition may really crystallise or unmix.", "cell": "Number 2 of 6. One cell's values scatter about the glass's.", "atoms_in_the_cell": {"P": 6, "Se": 46, "Te": 49}, "structure": {"method": "A learned potential's quench, last relaxed in r²SCAN+rVV10 by our DFT code.", "cubic_cell_side_angstrom": 14.992, "positions_angstrom": {"P": [[10.92, 0.14, 8.2], [2.77, 12.81, 6.39], [6.98, 11.08, 2.04], [0.38, 7.76, 5.12], [6.71, 2.21, 11.3], [13.03, 9.18, 13.38]], "Se": [[7.03, 10.41, 8.23], [12.35, 14.96, 10.0], [14.63, 13.31, 2.89], [0.24, 4.3, 5.26], [10.66, 7.42, 4.03], [1.28, 4.11, 1.61], [3.03, 7.03, 8.86], [14.92, 9.72, 6.16], [3.73, 14.27, 7.74], [7.0, 5.33, 5.12], [13.36, 7.71, 14.95], [10.12, 3.58, 6.67], [10.14, 4.06, 11.48], [14.05, 7.95, 11.73], [7.6, 6.63, 8.57], [3.99, 2.7, 6.37], [13.09, 4.73, 9.3], [3.22, 13.64, 4.3], [9.65, 3.4, 13.78], [12.17, 14.4, 6.45], [8.59, 0.91, 11.36], [2.48, 7.38, 5.15], [11.69, 0.16, 2.7], [8.17, 7.51, 12.35], [10.3, 11.52, 3.27], [2.86, 4.33, 14.89], [5.67, 1.71, 9.42], [8.22, 2.94, 7.99], [14.12, 6.17, 6.17], [1.15, 2.28, 13.1], [6.83, 13.26, 2.7], [5.79, 13.56, 9.99], [5.07, 10.2, 2.92], [11.01, 4.79, 0.06], [0.04, 0.44, 12.11], [14.53, 7.86, 3.0], [0.52, 13.04, 6.65], [3.4, 10.79, 6.53], [11.53, 4.08, 3.62], [10.96, 9.57, 12.74], [7.2, 4.31, 11.36], [9.62, 13.33, 8.64], [13.39, 12.91, 9.57], [13.95, 11.18, 14.0], [5.25, 1.67, 12.98], [6.59, 11.23, 14.8]], "Te": [[3.15, 2.92, 10.16], [5.99, 7.84, 3.31], [6.71, 0.46, 14.74], [1.98, 8.06, 2.15], [13.44, 1.62, 6.16], [10.64, 7.03, 11.95], [10.06, 0.27, 0.71], [8.73, 8.85, 9.29], [7.53, 13.65, 11.92], [4.74, 6.51, 12.23], [1.33, 10.38, 9.16], [4.01, 11.54, 0.05], [3.63, 13.65, 13.45], [12.78, 10.53, 4.91], [9.51, 12.24, 5.6], [11.09, 8.73, 6.15], [14.93, 14.49, 0.59], [1.74, 11.94, 3.1], [6.51, 7.57, 6.29], [8.03, 7.3, 14.91], [1.31, 8.0, 14.42], [4.39, 5.85, 1.4], [6.04, 1.96, 2.03], [0.94, 0.65, 7.09], [13.15, 3.46, 14.9], [0.88, 4.2, 11.39], [6.85, 4.87, 0.23], [4.74, 4.26, 4.51], [13.83, 9.02, 9.43], [4.19, 8.27, 14.57], [1.65, 14.44, 10.3], [13.07, 2.44, 2.68], [4.79, 5.34, 9.58], [1.8, 3.71, 7.42], [12.34, 12.79, 12.9], [6.78, 12.65, 5.15], [2.12, 2.23, 3.11], [2.01, 11.9, 11.52], [11.31, 11.35, 9.07], [9.23, 1.0, 4.61], [5.31, 11.07, 10.08], [2.5, 0.39, 0.96], [10.75, 5.35, 8.48], [7.21, 1.1, 6.46], [8.57, 3.0, 2.75], [9.01, 9.22, 3.02], [3.08, 8.52, 11.02], [12.75, 3.46, 11.57], [10.27, 12.72, 14.74]]}}, "density": {"method": "The volume that VASP's r²SCAN+rVV10 gave after the learned potential's quench.", "known_error": "It was about 4% under the measured density in 32 chalcogenide glasses and films.", "g_per_cm3": 4.96}, "thermal_conductivity": {"method": "Calculated by the harmonic theory of Allen and Feldman, in r²SCAN+rVV10 without spin, by our plane-wave PAW DFT code. That relaxed the cell's atoms again at its volume, to 0.003 eV/Å, and found its force constants by perturbation theory, at 300 eV and Γ. They were interpolated to 4×4×4 wavevectors. The long-ranged forces of the Born charges are left out in this cell, where the filled and empty levels at that k-point, which may be a defect's, lie within 0.5 eV, and the levels there are smeared by 0.05 eV. A mode's diffusivity sums its couplings to the others by the heat flux, and we gave that sum's delta function a Gaussian's standard deviation of 0.29 meV, which is four spacings of the lower half of the modes. The modes have Bose–Einstein statistics, and the structure is frozen at every temperature. Anharmonicity, the long free paths of sound waves, any electrons' heat and a film's interfaces are left out.", "known_error": "It usually reads low, and it failed its check on changes. For about 35 chalcogenide glasses and films at room temperature, it gave a median of about 0.75 of the measured value, and 0.6 to 1.15 for eight in ten. Most bulk selenides read about 0.7, as did Ge₂Sb₂Te₅, the best-measured film, while one laboratory's films and two Te-rich glasses mostly read high. It followed the changes among bulk Ge–Ga–Se glasses, but among like tellurides it did worse than assuming none. Other temperatures are unchecked, and many such glasses soften or crystallise below 600 K.", "at_300_k_w_per_m_k": 0.134, "along_x_y_and_z_at_300_k_w_per_m_k": [0.131, 0.127, 0.145], "by_temperature_w_per_m_k": {"100 K": 0.127, "150 K": 0.131, "200 K": 0.133, "250 K": 0.134, "300 K": 0.134, "400 K": 0.135, "500 K": 0.135, "600 K": 0.135}}, "run_times": ["r²SCAN+rVV10 relaxation, perturbation theory and Allen–Feldman sums in our DFT code (101 atoms): 2,941 s on 16 vCPUs (AMD EPYC)."]}